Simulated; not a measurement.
{"formula": "BaCuP", "space_group": "P-6m2", "property": "plasma frequency and Fermi velocity", "method": {"name": "r²SCAN", "program": "The DFT code and BoltzTraP2 26.3.1", "known_error": "In our tests on 28 metals, its plasma frequencies missed the measured ones by 13% in the median and were mostly too high, most of all in the magnets Fe and FeSn, at 1.7 and 2.6 times the measured."}, "notes": ["BoltzTraP2 interpolated the bands from 920 irreducible k-points. The sums over the Fermi surface are at 300 K, without spin–orbit coupling. The plasma frequency is Drude's, unscreened. All electrons are taken to have one mean free path λ, which isn't calculated. Correlations that make electrons heavier are left out."], "caution": "Some of these results are doubtful; see the notes after them.", "values": {"plasma_frequency_eV": 0.64, "rms_fermi_velocity_1e5_m_per_s": 2.24, "resistivity_times_mean_free_path_1e-16_ohm_m2": 311, "lowest_plasma_frequency_eV": 0.3, "highest_plasma_frequency_eV": 0.76, "resistivity_times_mean_free_path_along_best_axis_1e-16_ohm_m2": 234, "resistivity_times_mean_free_path_along_worst_axis_1e-16_ohm_m2": 934}, "structure": {"cell": {"a": 4.18, "c": 23.068}, "sites": [["Ba", "1a", 0, 0, 0], ["Ba", "2g", 0, 0, 0.1999], ["Ba", "2g", 0, 0, 0.3998], ["Cu", "1d", "1/3", "2/3", 0.5], ["Cu", "2h", "1/3", "2/3", 0.2997], ["Cu", "2i", "2/3", "1/3", 0.1001], ["P", "1f", "2/3", "1/3", 0.5], ["P", "2h", "1/3", "2/3", 0.1], ["P", "2i", "2/3", "1/3", 0.2999]], "relaxed_in": "r²SCAN", "starting_structure": "a calculated one from the Open Quantum Materials Database"}, "ground_state": {"method": "r²SCAN", "program": "dft", "energy_above_hull_meV_per_atom": 0, "magnetic_order": "none"}, "notes_on_the_results": {"notes": ["The plasma frequency is 0.76 eV in the ab plane and 0.30 along c, with a root mean square of 0.64. On their own k-mesh, these sums have 0.074 states per eV and atom at the Fermi level.", "The resistivity times λ is 234 × 10⁻¹⁶ Ω m² in the ab plane and 934 along c, with a harmonic mean of 311.", "In this method it has few carriers, whose number rests on a slight overlap of the bands, so these figures are only rough.", "The remaining notes are on the crystal's structure and ground state.", "The ground state's bands, in r²SCAN, touch or overlap only slightly, and that functional can close a real gap."]}, "run_times": {"this_property": ["r²SCAN single point with band energies, 10 runs (15 atoms, 200 k-points): from 17 s (bands at 32 k-points) to 85 s (bands at 384 k-points) on 16 vCPUs, summing to 9.5 min.", "BoltzTraP2, band interpolation and Boltzmann transport, 5 runs (15 atoms, 15 bands): from 3 s (32 irreducible k-points) to 11 s (920 irreducible k-points) on 4 vCPUs (AMD EPYC), summing to 27 s.", "Together these used 2.6 vCPU-hours."]}}